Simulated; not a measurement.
{"formula": "Zn2GaTaN4", "space_group": "Pmn2_1", "property": "large polarons", "method": {"name": "r²SCAN, by Fröhlich's model and Feynman's solution of it, from the band masses, the Born charges and the vibrations at Γ", "program": "dft", "known_error": "In our tests on six simple semiconductors and halides, the electrons' coupling lay within 20% of the value that follows from measurements in five (listed by Devreese, arXiv:cond-mat/0004497) and was half of it in CuCl (whose measured phonon we took from memory), and holes, edges of d or f bands and compounds of Pb, Bi or Po weren't tested."}, "notes": ["Spin–orbit coupling is left out. Where an edge is made of the levels of Ta, other than s levels, it can change that carrier's mass severalfold, and the other values change with the mass.", "Masses are in electron masses, at the polar phonons' energy from each band edge, and α is the Fröhlich coupling. The model leaves out short-range forces, which can trap a carrier whatever its α.", "Here k is in the reciprocal vectors of the cell that is given.", "The remaining notes are on the crystal's structure and ground state.", "The gap in r²SCAN is typically 20 to 30% too narrow, by our tests."], "structure": {"cell": {"a": 6.546, "b": 5.661, "c": 5.277}, "sites": [["Zn", "4b", 0.2498, 0.1685, 0], ["Ga", "2a", 0, 0.6732, -0.0002], ["Ta", "2a", 0, 0.3335, 0.5006], ["N", "2a", 0, 0.3498, 0.134], ["N", "2a", 0, 0.6536, 0.6306], ["N", "4b", 0.2503, 0.1735, 0.6117]], "relaxed_in": "r²SCAN", "starting_structure": "a calculated one from the Alexandria database"}, "values": {"electron_frohlich_coupling": 0.816, "electron_polaron_binding_meV": 64, "electron_polaron_mass_m_e": 0.69, "hole_frohlich_coupling": null, "hole_polaron_binding_meV": null, "hole_polaron_mass_m_e": null, "mean_longitudinal_polar_phonon_meV": 78}, "ground_state": {"method": "r²SCAN", "program": "dft", "energy_above_hull_meV_per_atom": 2, "magnetic_order": "none"}, "notes_on_the_results": {"notes": ["ε∞ is 5.99 and ε₀ is 11.3, and 1/ε∞ − 1/ε₀, as a mean over directions, is 0.0784. The longitudinal polar modes that screen most lie between 57 and 98 meV.", "Electrons, at Γ: the conductivity mass is 0.59, and α uses ⟨√m⟩² = 0.60. Summed over the polar modes, α is 0.82, and with a mean phonon of 78 meV the length √(ħ/2mω) is 9.0 Å. The polaron is bound by 64.3 meV, and its mass is 0.69.", "Holes, at a point near k = (0, 0.4, 0): the conductivity mass is 1.4, and α uses ⟨√m⟩² = 1.6. Summed over the polar modes, α is 1.33, and with a mean phonon of 78 meV the length √(ħ/2mω) is 5.6 Å. That is only a few atomic spacings, so the model's values are rough. The polaron is bound by 105 meV, and its mass is 1.9. With the band's anisotropy, the coupling is taken to add to the polaron's mass as α = 1.50 would in a round band. By direction and band, the masses run from about 0.79 to 2.8 or more, so one mass stands for them only roughly. None of these numbers for the holes counts as a value, since in r²SCAN another valley at a point near k = (0, 0, 0.38), or a flat stretch of the band, lies within 0.05 eV of their edge, and the model leaves that out."]}, "run_times": {"this_property": ["r²SCAN DFPT Γ-point phonons, permittivity and Born charges with their ground state (16 atoms, 48 k-points, further k-points of its own for the field's response): 40 s on 16 vCPUs (AMD EPYC).", "r²SCAN single point with band energies, 4 runs (16 atoms, 48 k-points): from 10 s (bands at 1 k-point) to 28 s (bands at 56 k-points) on 4 vCPUs (AMD EPYC), summing to 61 s.", "r²SCAN single point with band energies (16 atoms, 48 k-points, bands at 98 k-points): 14 s on 16 vCPUs (AMD EPYC).", "Together these used 18 vCPU-minutes."]}}